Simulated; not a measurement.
{"material": "amorphous SiO₂/largely crystalline HfO₂ with an oxide layer of 50% Ca and 50% Y", "family": "dipole layers between amorphous silica and largely crystalline hafnia", "design": {"dopant": "Ca", "codopant": "Y", "share": 50}, "added_cations_1e14_per_cm2": {"Ca": 3.63, "Y": 3.63}, "method": "Learned potentials made this structure. NEP89 quenched the two films, and PET-MAD relaxed them, and then, with every mass set to 25 u, melted the middle of the stack at 5000 K, held it at 3200 K for 4.5 ps, cooled it to 1400 K in 9 ps and then to 100 K, and relaxed it. r²SCAN at 500 eV (PAW, Γ point, dipole correction) then relaxed it for up to 12 steps, towards 0.12 eV/Å. Atoms tagged 0 stayed where the potentials put them, and those tagged 2 moved as one body. The undoped stacks' and crystalline oxides' values were calculated beforehand in the DFT code, with the same PAW files. A threshold shift is the vacuum step of a blank, which is the same stack with a layer of HfO₂, less this stack's.", "check_against_measurements": "This method missed its check: for six elements, differences between mean shifts were 0.32 V off, where 0.25 was allowed and predicting no change gives 0.44. That supports a large change's direction, and not its size. The other quantities are unchecked. No measured shift was compared for Ca. Measured with Y alone, in other stacks: −0.14 V for 0.1 nm of its oxide, and −0.22 V for 0.7 nm (Zheng et al., IEEE Transactions on Electron Devices, 2022).", "limits": "There is no silicon channel, gate metal or fixed charge, and the layer was put at the interface by hand. The potentials have no explicit long-range electrostatics. PET-MAD's energies favour large dipoles more than r²SCAN's do, so it probably exaggerates differences between layers. The slab's free faces can set its gap. The melt's height is fixed by an assumed volume for each oxide, which the added thickness mostly repeats.", "note": "This is one small glass. Its step scatters from glass to glass by 0.6 to 1.2 V, depending on the layer, so only the mean of many is a prediction. A state's shares are as the DFT code divides it among the atoms, and another division would give other shares.", "zero_of_the_shifts": "The blank only adds HfO₂ to HfO₂, which should shift nothing, yet its vacuum step lies 0.26 ± 0.05 V from that of the stack with no layer, for an unknown cause. So the zero of these shifts is unsure by about that much, and those from the blank were mostly more negative than the measured ones.", "threshold_shift_of_all_cells_V": {"mean": -0.735, "standard_error": 0.08, "cells": 128, "mean_from_the_stack_with_no_layer": -0.47}, "r2SCAN": {"vacuum_step_hafnia_less_silica_eV": -0.934, "slab_gap_eV": 4.387, "highest_filled_state_shares": {"O": 0.95, "Si": 0.02, "Hf": 0.01, "Y": 0.01, "Ca": 0.01}, "lowest_empty_state_shares": {"O": 0.39, "Si": 0.0, "Hf": 0.6, "Y": 0.0, "Ca": 0.0}, "threshold_shift_V": -0.856, "largest_force_left_eV_per_angstrom": 0.093, "dopants": {"Ca": {"effective_coordination_number": 4.34, "oxygen_bond_angstrom": 2.297, "share_of_its_oxygens_on_Si": 0.69, "share_of_its_oxygens_on_Hf": 0.31}, "Y": {"effective_coordination_number": 5.14, "oxygen_bond_angstrom": 2.254, "share_of_its_oxygens_on_Si": 0.39, "share_of_its_oxygens_on_Hf": 0.61}}, "Si_O_Si_bridges": 43, "oxygens_on_one_Si": 10, "O_O_bonds": 0}, "structure_from_the_learned_potentials": {"cell_angstrom": [10.5, 10.5, 29.0], "elements": "O O Si O Si O Si O O O O Si O Si O O Si O O O O O O Si O O O O Si O O O Si Si Si O O Si O O Si O Si O O Si Si O O Si O Si Si O Si Si O O O O O O O O O O O Si O O Si Si Hf O O Hf O Hf Hf O O O O O O Hf O Hf O O O O O Hf Hf O Hf Hf O O Hf Hf O O Hf Hf Hf O O Hf O Hf O O O O O O Hf Hf O O O Hf O Hf O O O O O O O O O O O O Hf O O O Hf Hf O O Y O Ca Y Y O O Ca Ca O O O Y Ca O O", "tags": "111000110001001010101111110011110111101001001100010100001011100110110101222222112212222211212222122111211211212111222212121211211121111121121121111111111111111111", "positions_angstrom": [[7.427, 3.58, 10.873], [3.319, 5.973, 9.87], [1.07, 7.439, 11.609], [10.055, 2.446, 9.188], [4.059, 4.326, 6.238], [10.076, 6.903, 8.03], [4.733, 6.393, 10.546], [6.634, 0.826, 11.789], [9.13, 8.247, 6.151], [6.52, 6.773, 7.993], [8.006, 0.011, 6.083], [5.032, 0.9, 12.184], [5.602, 4.932, 6.172], [1.937, 6.441, 5.93], [1.245, 7.603, 9.963], [5.473, 0.71, 6.82], [4.591, 6.523, 13.71], [7.048, 4.171, 8.225], [7.896, 6.22, 11.743], [9.766, 10.467, 7.936], [8.927, 0.345, 10.421], [5.495, 7.759, 10.03], [4.103, 0.899, 10.785], [3.966, 1.907, 9.508], [5.473, 2.487, 9.287], [9.982, 8.018, 11.706], [3.003, 5.303, 5.392], [2.064, 6.485, 7.555], [8.042, 0.051, 11.834], [8.637, 4.274, 13.225], [1.205, 4.438, 9.278], [4.489, 6.613, 12.098], [3.913, 1.186, 6.664], [8.443, 7.7, 11.381], [6.38, 3.788, 9.645], [4.909, 2.362, 12.946], [1.873, 8.694, 12.236], [9.46, 9.825, 6.446], [5.59, 5.077, 10.188], [7.665, 1.368, 8.278], [1.809, 9.397, 6.187], [8.198, 7.871, 9.791], [6.841, 5.403, 7.169], [6.835, 9.361, 8.196], [7.622, 8.955, 12.049], [0.241, 3.518, 10.205], [6.793, 7.977, 9.052], [0.389, 10.054, 5.662], [3.007, 0.001, 5.955], [3.951, 3.348, 13.834], [3.948, 2.685, 5.946], [2.818, 4.604, 9.169], [1.074, 7.456, 8.39], [0.328, 6.162, 5.625], [9.141, 1.09, 8.952], [9.542, 6.713, 6.503], [2.558, 3.477, 12.982], [3.537, 4.511, 7.718], [3.177, 3.227, 9.98], [4.63, 4.844, 14.016], [1.21, 6.028, 12.257], [3.166, 1.264, 8.11], [1.465, 8.93, 7.75], [0.5, 2.668, 14.267], [4.662, 10.17, 13.137], [2.218, 7.992, 5.425], [9.14, 0.351, 12.964], [8.385, 4.633, 11.701], [8.254, 5.712, 6.39], [0.724, 2.522, 11.448], [6.946, 0.243, 7.326], [1.399, 2.32, 12.961], [9.806, 8.854, 23.171], [2.802, 2.357, 21.602], [8.051, 4.761, 23.598], [8.055, 0.947, 22.082], [9.8, 2.359, 21.599], [4.553, 0.947, 22.086], [2.872, 2.593, 19.475], [7.988, 1.183, 19.914], [2.802, 7.605, 21.586], [1.054, 9.999, 23.603], [8.019, 6.412, 19.913], [8.057, 10.003, 23.603], [9.804, 5.078, 21.783], [6.304, 8.856, 23.175], [6.302, 10.332, 21.793], [1.056, 6.192, 22.066], [6.507, 4.231, 16.753], [9.803, 6.128, 18.132], [4.55, 10.002, 23.608], [10.42, 8.589, 17.583], [9.809, 7.605, 21.583], [2.804, 3.61, 23.184], [6.303, 3.614, 23.179], [8.052, 2.317, 23.555], [1.134, 10.256, 18.237], [9.802, 3.611, 23.181], [9.805, 10.332, 21.787], [0.872, 5.586, 16.038], [4.475, 0.068, 17.705], [7.842, 5.27, 17.821], [4.555, 2.315, 23.559], [4.537, 1.224, 19.926], [6.404, 7.695, 19.499], [1.054, 0.946, 22.081], [9.88, 2.444, 19.311], [1.068, 6.37, 19.93], [1.054, 7.556, 23.541], [9.866, 7.698, 19.474], [1.054, 4.755, 23.599], [1.108, 5.031, 18.189], [1.221, 0.203, 16.091], [8.223, 8.883, 19.299], [6.304, 5.078, 21.778], [8.057, 7.563, 23.537], [6.299, 2.358, 21.598], [2.806, 5.075, 21.785], [2.707, 7.635, 19.476], [8.055, 6.196, 22.064], [1.083, 3.686, 19.779], [4.555, 4.759, 23.599], [8.053, 3.626, 19.09], [2.804, 8.854, 23.173], [1.072, 1.153, 19.856], [7.806, 10.443, 18.08], [1.05, 2.312, 23.556], [4.555, 6.89, 19.974], [7.939, 9.964, 16.124], [6.247, 1.314, 17.837], [6.306, 7.608, 21.585], [2.664, 3.769, 17.721], [10.465, 3.333, 17.554], [0.989, 8.919, 19.801], [9.732, 0.767, 18.025], [10.482, 8.399, 14.723], [4.557, 7.562, 23.537], [3.032, 9.241, 18.321], [6.309, 2.49, 19.478], [2.804, 10.33, 21.79], [5.913, 9.324, 18.426], [2.743, 6.334, 17.973], [4.554, 6.194, 22.064], [10.155, 7.122, 16.185], [4.716, 3.749, 19.275], [8.456, 6.108, 15.984], [4.521, 4.978, 17.44], [6.041, 6.958, 14.264], [6.149, 9.153, 14.728], [9.807, 10.381, 15.049], [1.674, 2.413, 16.207], [2.738, 1.253, 17.916], [1.817, 0.778, 13.082], [7.041, 4.976, 14.651], [0.323, 4.94, 13.868], [3.467, 7.39, 14.43], [4.383, 10.012, 15.877], [9.732, 4.603, 10.806], [2.775, 9.446, 14.195], [0.613, 10.33, 11.444], [6.238, 6.456, 17.962], [3.615, 2.829, 15.303]]}, "structure_after_r2SCAN": {"cell_angstrom": [10.5, 10.5, 29.0], "elements": "O O Si O Si O Si O O O O Si O Si O O Si O O O O O O Si O O O O Si O O O Si Si Si O O Si O O Si O Si O O Si Si O O Si O Si Si O Si Si O O O O O O O O O O O Si O O Si Si Hf O O Hf O Hf Hf O O O O O O Hf O Hf O O O O O Hf Hf O Hf Hf O O Hf Hf O O Hf Hf Hf O O Hf O Hf O O O O O O Hf Hf O O O Hf O Hf O O O O O O O O O O O O Hf O O O Hf Hf O O Y O Ca Y Y O O Ca Ca O O O Y Ca O O", "tags": "111000110001001010101111110011110111101001001100010100001011100110110101222222112212222211212222122111211211212111222212121211211121111121121121111111111111111111", "positions_angstrom": [[7.402, 3.569, 10.846], [3.306, 5.982, 9.845], [1.073, 7.409, 11.599], [10.055, 2.446, 9.188], [4.059, 4.326, 6.238], [10.076, 6.903, 8.03], [4.716, 6.416, 10.519], [6.659, 0.824, 11.718], [9.13, 8.247, 6.151], [6.52, 6.773, 7.993], [8.006, 0.011, 6.083], [5.06, 0.912, 12.117], [5.602, 4.932, 6.172], [1.937, 6.441, 5.93], [1.24, 7.614, 9.956], [5.473, 0.71, 6.82], [4.591, 6.558, 13.666], [7.048, 4.171, 8.225], [7.868, 6.206, 11.76], [9.766, 10.467, 7.936], [8.94, 0.312, 10.394], [5.483, 7.777, 10.009], [4.123, 0.896, 10.736], [3.958, 1.92, 9.486], [5.451, 2.512, 9.245], [9.98, 7.971, 11.696], [3.003, 5.303, 5.392], [2.064, 6.485, 7.555], [8.06, 0.049, 11.802], [8.682, 4.204, 13.129], [1.199, 4.455, 9.215], [4.456, 6.645, 12.061], [3.913, 1.186, 6.664], [8.438, 7.68, 11.387], [6.356, 3.8, 9.63], [4.973, 2.402, 12.831], [1.873, 8.658, 12.227], [9.46, 9.825, 6.446], [5.58, 5.096, 10.179], [7.665, 1.368, 8.278], [1.809, 9.397, 6.187], [8.191, 7.853, 9.799], [6.841, 5.403, 7.169], [6.835, 9.361, 8.196], [7.638, 8.956, 12.046], [0.22, 3.567, 10.152], [6.793, 7.977, 9.052], [0.389, 10.054, 5.662], [3.007, 0.001, 5.955], [4.008, 3.366, 13.73], [3.948, 2.685, 5.946], [2.81, 4.609, 9.157], [1.074, 7.456, 8.39], [0.328, 6.162, 5.625], [9.141, 1.09, 8.952], [9.542, 6.713, 6.503], [2.611, 3.483, 12.894], [3.537, 4.511, 7.718], [3.164, 3.233, 9.971], [4.653, 4.874, 13.948], [1.204, 5.977, 12.194], [3.166, 1.264, 8.11], [1.465, 8.93, 7.75], [0.553, 2.625, 14.169], [4.683, 10.194, 13.07], [2.218, 7.992, 5.425], [9.164, 0.375, 12.914], [8.381, 4.625, 11.633], [8.254, 5.712, 6.39], [0.714, 2.616, 11.403], [6.946, 0.243, 7.326], [1.453, 2.329, 12.851], [9.873, 8.896, 22.942], [2.869, 2.399, 21.374], [8.118, 4.803, 23.369], [8.122, 0.989, 21.854], [9.868, 2.401, 21.371], [4.62, 0.989, 21.857], [2.946, 2.653, 19.268], [8.062, 1.223, 19.687], [2.87, 7.647, 21.357], [1.121, 10.041, 23.374], [8.08, 6.434, 19.68], [8.124, 10.045, 23.375], [9.872, 5.12, 21.555], [6.372, 8.898, 22.946], [6.37, 10.374, 21.565], [1.123, 6.235, 21.837], [6.582, 4.236, 16.577], [9.863, 6.158, 17.915], [4.618, 10.044, 23.38], [10.496, 8.619, 17.382], [9.876, 7.647, 21.355], [2.872, 3.652, 22.955], [6.371, 3.656, 22.95], [8.119, 2.359, 23.326], [1.216, 10.271, 18.062], [9.87, 3.653, 22.953], [9.873, 10.374, 21.559], [0.94, 5.653, 15.842], [4.554, 0.126, 17.564], [7.91, 5.305, 17.609], [4.622, 2.357, 23.331], [4.612, 1.268, 19.701], [6.47, 7.716, 19.275], [1.121, 0.988, 21.853], [9.949, 2.476, 19.08], [1.139, 6.404, 19.7], [1.121, 7.599, 23.313], [9.932, 7.725, 19.257], [1.122, 4.797, 23.371], [1.178, 5.083, 17.972], [1.372, 0.17, 15.898], [8.293, 8.9, 19.094], [6.371, 5.12, 21.549], [8.124, 7.605, 23.308], [6.366, 2.4, 21.37], [2.873, 5.117, 21.557], [2.786, 7.658, 19.258], [8.122, 6.238, 21.835], [1.14, 3.727, 19.563], [4.623, 4.802, 23.371], [8.132, 3.663, 18.877], [2.871, 8.896, 22.945], [1.123, 1.186, 19.643], [7.86, 10.472, 17.907], [1.117, 2.354, 23.328], [4.625, 6.896, 19.745], [7.974, 9.957, 15.974], [6.322, 1.357, 17.629], [6.373, 7.65, 21.356], [2.73, 3.813, 17.519], [10.54, 3.362, 17.332], [1.052, 8.945, 19.606], [9.806, 0.802, 17.76], [10.491, 8.477, 14.558], [4.625, 7.604, 23.308], [3.111, 9.285, 18.159], [6.388, 2.548, 19.254], [2.871, 10.372, 21.561], [5.986, 9.37, 18.256], [2.819, 6.372, 17.75], [4.622, 6.236, 21.836], [10.2, 7.165, 15.976], [4.788, 3.788, 19.049], [8.528, 6.103, 15.76], [4.586, 5.017, 17.21], [6.052, 6.991, 14.18], [6.2, 9.182, 14.61], [9.855, 10.453, 14.988], [1.754, 2.408, 16.059], [2.802, 1.29, 17.745], [1.882, 0.792, 12.918], [7.07, 5.003, 14.481], [0.298, 4.875, 13.79], [3.475, 7.406, 14.414], [4.446, 10.044, 15.755], [9.679, 4.664, 10.675], [2.799, 9.479, 14.163], [0.609, 10.266, 11.412], [6.306, 6.501, 17.72], [3.707, 2.821, 15.194]]}, "run_times": ["melt and quench of 2 cells with the learned potential PET-MAD, 64 runs (162 atoms): 2,284 to 5,014 s each on 4 vCPUs (AMD EPYC, Intel Xeon).", "r²SCAN relaxation, 128 runs (162 atoms): 101 to 951 s each on 16 vCPUs (AMD EPYC, Intel Xeon).", "HSE06 single point, 4 runs (162 atoms): 421 to 576 s each on 16 vCPUs (AMD EPYC)."]}